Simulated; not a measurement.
{"formula": "SrO2", "space_group": "Pnma", "property": "band gap under pressure", "method": {"name": "r²SCAN, from cells of slightly less and more volume with the shape and atoms relaxed, at 0 K", "program": "dft", "known_error": "In our tests of r²SCAN on nine mostly stiff crystals without moments, the gap's dE/d ln V was on average 1.0 eV from the measured one and its dE/dP 7 meV per GPa, though a soft crystal's error per GPa can be many times that."}, "notes": ["The remaining notes are on the crystal's structure and ground state.", "The crystal's structure is within 0.1 Å of space group Immm.", "The gap in r²SCAN is typically 20 to 30% too narrow, by our tests."], "caution": "Some of these results are doubtful; see the notes after them.", "values": {"gap_slope_with_pressure_meV_per_GPa": null, "gap_slope_with_log_volume_eV": null, "least_direct_gap_slope_with_log_volume_eV": null, "hydrostatic_bulk_modulus_GPa": 70.0}, "structure": {"cell": {"a": 8.463, "b": 4.895, "c": 4.402}, "sites": [["Sr", "4c", 0.125, 0.25, 0.2432], ["O", "4c", 0.3708, 0.25, 0.5745], ["O", "4c", 0.3794, 0.25, 0.9141]], "relaxed_in": "r²SCAN", "starting_structure": "a calculated one from the Materials Project"}, "ground_state": {"method": "r²SCAN", "program": "dft", "energy_above_hull_meV_per_atom": 23, "band_gap_eV": 2.74, "magnetic_order": "none"}, "notes_on_the_results": {"notes": ["With 2% less and more volume (steps of 0.02 in ln V), and the shape and atoms relaxed, the pressure changes by +1.27 and −1.53 GPa, which is a bulk modulus of 70.0 GPa. Each 1% of volume changes a by 0.33%, b by 0.19% and c by 0.49%.", "The r²SCAN gap changes by +232 meV when squeezed and by −67 meV when stretched. Those make no single slope. The squeezed side alone gives a dE/d ln V of −11.59 eV and the stretched side −3.35, and neither counts as a result.", "The least direct gap is given no slope, since the cell folds the bands of a smaller one.", "In this method a strain lowers the structure's energy, so it is mechanically unstable, and these results are for it with its symmetry kept.", "The remaining notes are on the crystal's structure and ground state.", "The crystal's relaxation moved far from the starting structure.", "The crystal lies 23 meV per atom above another structure of this formula, one from OQMD in space group C2/c.", "Another structure of this formula, a measured one (COD 1010114) in space group I4/mmm, lies 13 meV per atom below the crystal."]}, "run_times": {"this_property": ["r²SCAN relaxation in a fixed cell, 8 runs (12 atoms, 216 k-points): from 4 s (1 step) to 22 s (9 steps) on 16 vCPUs (AMD EPYC), summing to 1.7 min.", "r²SCAN single point with band energies, 3 runs (12 atoms, 48 k-points): from 17 s (bands at 59 k-points) to 18 s (bands at 49 k-points) on 4 vCPUs (Intel Xeon), summing to 53 s.", "Together these used 31 vCPU-minutes."]}}